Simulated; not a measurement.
{"formula": "KBH4", "space_group": "P4_2/nmc", "property": "relaxed structure and ground state", "method": {"name": "PBEsol", "program": "dft", "in_general": "The crystal is relaxed with density functional theory in a plane-wave PAW code, using PBEsol, a GGA functional, with spin. DFT starts from a learned potential's guess (PET-MAD or PET-OMat) where that lies near the starting structure, and from the starting structure too where the guess goes far. A few collinear magnetic orders are tried wherever a moment survives, and the relaxation keeps the starting symmetry unless such an order lowers it. All this is at 0 K, for perfectly ordered crystals, without zero-point energy, spin–orbit coupling, a Hubbard U or long-range dispersion forces.", "caveats": ["At room temperature it is cubic, with its BH₄ ions oriented at random. This is the ordered tetragonal form that it takes when cold."]}, "values": {"volume_Å3_per_atom": 11.68, "density_g_per_cm3": 1.28, "formation_energy_eV_per_atom": -0.402, "band_gap_eV": 5.8, "least_direct_gap_eV": 5.82, "magnetic_order": "none"}, "structure": {"origin_choice": 2, "cell": {"a": 4.636, "c": 6.519}, "sites": [["K", "2a", 0.75, 0.25, 0.75], ["B", "2b", 0.75, 0.25, 0.25], ["H", "8g", 0.25, 0.5327, 0.641]], "relaxed_in": "PBEsol", "starting_structure": "a measured one, of the deuterated compound, from the Crystallography Open Database", "before_relaxation": {"space_group": "P4_2/nmc", "origin_choice": 2, "cell": {"a": 4.684, "c": 6.571}, "sites": [["K", "2a", 0.75, 0.25, 0.75], ["B", "2b", 0.75, 0.25, 0.25], ["H", "8g", 0.25, 0.54, 0.644]]}}, "measured": ["Measured at an unlisted temperature: a = 4.684 Å and c = 6.571 Å (Renaudin et al., Journal of Alloys and Compounds 375, 98, 2004; COD 1533050). That crystal had deuterium in place of hydrogen. The relaxed volume is 2.8% smaller. In the measured cell, the relaxed fractional coordinates put every atom within 0.04 Å of its measured place."], "notes_on_the_results": {"notes": ["Relaxed KBH₄: space group P4_2/nmc, 12 atoms in the primitive cell, 11.68 Å³ per atom, 1.28 g/cm³", "Neighbours: K has 12 H (4 at 2.74 and 8 at 2.76 Å). B has 4 H at 1.23 Å. H has 1 B at 1.23 Å and 3 K (1 at 2.74 and 2 at 2.76 Å).", "Formation energy: −0.402 eV per atom, from bcc K (space group Im-3m), α-rhombohedral B (space group R-3m) and H₂ molecules.", "Magnetism: no moments survive from a start with parallel spins.", "Band gap (PBEsol): 5.80 eV, indirect, from Γ to M. The least direct gap is 5.82 eV, at a point near k = (0, 0, 0.17). Here k is in the reciprocal axes of the conventional cell."]}, "run_times": {"this_calculation": ["PBEsol single point, 2 runs (12 atoms): 3 s (64 k-points, spin-polarised) and 4 s (256 k-points) on 4 vCPUs (AMD EPYC).", "PBEsol relaxation (12 atoms, 64 k-points, 6 steps): 4 s on 4 vCPUs (AMD EPYC).", "PBEsol single point with band energies, 3 runs (12 atoms, 64 k-points): from 2 s (bands at 7 k-points) to 4 s (bands at 66 k-points) on 4 vCPUs (AMD EPYC), summing to 9 s.", "Together these used 80 vCPU-seconds."]}}